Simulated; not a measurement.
{"formula": "Pd7SnP2Te2", "space_group": "I4/mmm", "property": "plasma frequency and Fermi velocity", "method": {"name": "r²SCAN", "program": "The DFT code and BoltzTraP2 26.3.1", "known_error": "In our tests on 28 metals, its plasma frequencies missed the measured ones by 13% in the median and were mostly too high, most of all in the magnets Fe and FeSn, at 1.7 and 2.6 times the measured."}, "notes": ["BoltzTraP2 interpolated the bands from 641 irreducible k-points. The sums over the Fermi surface are at 300 K, without spin–orbit coupling. The plasma frequency is Drude's, unscreened. All electrons are taken to have one mean free path λ, which isn't calculated. Correlations that make electrons heavier are left out."], "values": {"plasma_frequency_eV": 4.71, "rms_fermi_velocity_1e5_m_per_s": 6.7, "resistivity_times_mean_free_path_1e-16_ohm_m2": 17.4, "lowest_plasma_frequency_eV": 1.02, "highest_plasma_frequency_eV": 5.72, "resistivity_times_mean_free_path_along_best_axis_1e-16_ohm_m2": 11.9, "resistivity_times_mean_free_path_along_worst_axis_1e-16_ohm_m2": 261}, "structure": {"cell": {"a": 3.94, "c": 28.702}, "sites": [["Pd", "2a", 0, 0, 0], ["Pd", "4e", 0, 0, 0.198], ["Pd", "8g", 0, 0.5, 0.0735], ["Sn", "2b", 0, 0, 0.5], ["P", "4e", 0, 0, 0.118], ["Te", "4e", 0, 0, 0.2926]], "relaxed_in": "r²SCAN", "starting_structure": "a calculated one from the Alexandria database"}, "ground_state": {"method": "r²SCAN", "program": "dft", "energy_above_hull_meV_per_atom": 38, "magnetic_order": "none"}, "notes_on_the_results": {"notes": ["The plasma frequency is 5.72 eV in the ab plane and 1.02 along c, with a root mean square of 4.71. On their own k-mesh, these sums have 0.35 states per eV and atom at the Fermi level.", "The resistivity times λ is 11.9 × 10⁻¹⁶ Ω m² in the ab plane and 261 along c, with a harmonic mean of 17.4."]}, "run_times": {"this_property": ["r²SCAN single point with band energies (12 atoms, 200 k-points, bands at 45 k-points): 25 s on 4 vCPUs (AMD EPYC).", "r²SCAN single point with band energies, 6 runs (12 atoms, 200 k-points): from 25 s (bands at 245 k-points) to 34 s (bands at 320 k-points) on 16 vCPUs, summing to 2.9 min.", "BoltzTraP2, band interpolation and Boltzmann transport, 4 runs (12 atoms, 9 bands): from 6 s (45 irreducible k-points) to 8 s (641 irreducible k-points) on 4 vCPUs (AMD EPYC), summing to 26 s.", "Together these used 50 vCPU-minutes."]}}